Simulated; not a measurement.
{"material": "amorphous SiO₂/largely crystalline HfO₂ with an oxide layer of 75% Ti and 25% Nb", "family": "dipole layers between amorphous silica and largely crystalline hafnia", "design": {"dopant": "Ti", "codopant": "Nb", "share": 25}, "added_cations_1e14_per_cm2": {"Nb": 1.81, "Ti": 5.44}, "method": "Learned potentials made this structure. NEP89 quenched the two films, and PET-MAD relaxed them, and then, with every mass set to 25 u, melted the middle of the stack at 5000 K, held it at 3200 K for 4.5 ps, cooled it to 1400 K in 9 ps and then to 100 K, and relaxed it. r²SCAN at 500 eV (PAW, Γ point, dipole correction) then relaxed it for up to 12 steps, towards 0.12 eV/Å. Atoms tagged 0 stayed where the potentials put them, and those tagged 2 moved as one body. The undoped stacks' and crystalline oxides' values were calculated beforehand in the DFT code, with the same PAW files. A threshold shift is the vacuum step of a blank, which is the same stack with a layer of HfO₂, less this stack's.", "check_against_measurements": "This method missed its check: for six elements, differences between mean shifts were 0.32 V off, where 0.25 was allowed and predicting no change gives 0.44. That supports a large change's direction, and not its size. The other quantities are unchecked. No measured shift was compared for Nb. Measured with Ti alone, in other stacks: about +0.25 V for 1 nm of its oxide (Maeng et al., Applied Physics Letters 96, 082905, 2010).", "limits": "There is no silicon channel, gate metal or fixed charge, and the layer was put at the interface by hand. The potentials have no explicit long-range electrostatics. PET-MAD's energies favour large dipoles more than r²SCAN's do, so it probably exaggerates differences between layers. The slab's free faces can set its gap. The melt's height is fixed by an assumed volume for each oxide, which the added thickness mostly repeats.", "note": "This is one small glass. Its step scatters from glass to glass by 0.6 to 1.2 V, depending on the layer, so only the mean of many is a prediction. A state's shares are as the DFT code divides it among the atoms, and another division would give other shares.", "zero_of_the_shifts": "The blank only adds HfO₂ to HfO₂, which should shift nothing, yet its vacuum step lies 0.26 ± 0.05 V from that of the stack with no layer, for an unknown cause. So the zero of these shifts is unsure by about that much, and those from the blank were mostly more negative than the measured ones. This layer's mean shift is negative from the blank and positive from the stack with no layer, so the calculation doesn't show which way it moves a threshold.", "threshold_shift_of_all_cells_V": {"mean": -0.107, "standard_error": 0.066, "cells": 125, "mean_from_the_stack_with_no_layer": 0.155}, "r2SCAN": {"vacuum_step_hafnia_less_silica_eV": -1.722, "slab_gap_eV": 3.534, "highest_filled_state_shares": {"O": 0.94, "Si": 0.0, "Hf": 0.02, "Ti": 0.02, "Nb": 0.02}, "lowest_empty_state_shares": {"O": 0.19, "Si": 0.0, "Hf": 0.03, "Ti": 0.77, "Nb": 0.01}, "threshold_shift_V": 0.949, "largest_force_left_eV_per_angstrom": 0.054, "dopants": {"Nb": {"effective_coordination_number": 4.73, "oxygen_bond_angstrom": 1.917, "share_of_its_oxygens_on_Si": 0.22, "share_of_its_oxygens_on_Hf": 0.33}, "Ti": {"effective_coordination_number": 4.67, "oxygen_bond_angstrom": 1.905, "share_of_its_oxygens_on_Si": 0.28, "share_of_its_oxygens_on_Hf": 0.52}}, "Si_O_Si_bridges": 43, "oxygens_on_one_Si": 10, "O_O_bonds": 0}, "structure_from_the_learned_potentials": {"cell_angstrom": [10.5, 10.5, 29.0], "elements": "O O O O O O Si O O O O Si O Si O O O O O O Si Si O O O Si O O Si Si O O Si O O O Si Si O O O Si O Si O Si O O O O O Si Si Si O O Si Si O Si O Si O Si O O O Si O O O Si O O O Hf O O O Hf Hf Hf O O O Hf Hf O O O O O O O O O O O Hf O O Hf O Hf O Hf O O Hf Hf O O Hf O O Hf Hf Hf O O O O O Hf Hf Hf O O O O O O Hf O O O Hf Hf O O Hf Hf O O Ti O Nb O O Nb Ti O Ti O O O Ti O Ti O O O O O O O Ti O O", "tags": "1000110101101101010001000110101111010011010010111001100011011011001000101211222212112122121222211111122121122121211221122221211112122112111222121111111111111111111111111", "positions_angstrom": [[0.571, 6.208, 12.544], [0.661, 9.747, 8.1], [6.392, 0.08, 5.836], [7.056, 6.276, 7.725], [8.878, 1.668, 11.903], [6.656, 4.513, 9.714], [3.548, 4.322, 8.347], [6.477, 5.963, 15.58], [1.014, 5.761, 5.478], [2.463, 8.416, 9.726], [9.406, 9.619, 14.847], [2.032, 4.522, 5.776], [3.975, 7.03, 11.414], [6.492, 9.326, 9.845], [0.21, 8.219, 5.982], [8.623, 2.126, 9.387], [8.786, 9.761, 6.825], [3.738, 5.324, 9.573], [6.623, 9.384, 8.25], [3.448, 2.837, 8.995], [7.683, 5.137, 8.656], [3.657, 8.495, 10.855], [4.848, 4.446, 7.378], [6.923, 8.059, 5.9], [3.56, 4.6, 5.125], [10.289, 6.253, 9.465], [5.218, 4.706, 11.807], [0.083, 6.417, 7.889], [1.748, 9.828, 9.307], [8.781, 2.547, 7.85], [7.192, 8.148, 10.713], [2.642, 4.729, 11.909], [1.585, 10.024, 12.179], [1.435, 0.466, 13.48], [0.452, 0.403, 5.722], [0.213, 3.637, 12.294], [10.4, 6.648, 6.279], [6.131, 1.59, 6.403], [0.76, 5.133, 10.13], [8.82, 7.534, 12.61], [1.228, 3.154, 5.328], [1.047, 4.882, 11.724], [7.602, 1.926, 6.962], [0.953, 1.858, 6.289], [10.396, 7.592, 10.398], [5.069, 4.354, 5.771], [8.764, 5.808, 9.65], [4.941, 9.236, 10.237], [6.482, 2.399, 11.074], [2.431, 1.623, 6.898], [10.278, 2.245, 7.343], [0.76, 3.912, 15.899], [7.821, 1.559, 10.68], [3.51, 1.493, 8.09], [5.62, 2.829, 5.451], [5.017, 1.381, 7.556], [7.411, 8.274, 12.325], [6.566, 4.007, 11.269], [8.871, 6.285, 5.792], [3.906, 5.438, 11.189], [1.134, 10.498, 10.673], [7.275, 6.494, 6.134], [6.238, 7.589, 13.164], [10.317, 7.539, 12.033], [2.263, 4.556, 7.388], [8.531, 4.134, 7.718], [7.282, 0.124, 10.316], [10.399, 9.663, 6.655], [6.222, 5.468, 5.379], [3.064, 0.186, 8.899], [0.572, 8.823, 12.633], [7.186, 9.444, 6.715], [9.388, 9.504, 18.173], [4.066, 10.228, 23.863], [4.081, 5.308, 16.576], [9.391, 8.044, 19.704], [9.303, 2.582, 21.862], [7.563, 7.788, 23.818], [7.568, 10.231, 23.866], [5.814, 3.829, 23.446], [5.704, 2.797, 19.689], [7.565, 1.171, 22.341], [9.276, 1.65, 18.182], [7.445, 1.432, 20.072], [4.064, 2.535, 23.813], [0.642, 0.237, 18.407], [4.069, 6.416, 22.34], [9.316, 0.052, 22.052], [4.367, 8.012, 16.401], [4.063, 4.979, 23.871], [0.559, 9.238, 19.97], [2.309, 2.575, 21.86], [0.569, 4.975, 23.875], [9.311, 7.829, 21.86], [5.818, 0.052, 22.048], [7.644, 3.805, 16.674], [7.725, 3.971, 19.673], [4.038, 9.312, 19.979], [2.333, 2.901, 19.795], [5.882, 6.848, 18.394], [2.412, 4.363, 18.395], [5.818, 9.081, 23.438], [5.811, 2.579, 21.857], [2.722, 6.972, 15.878], [7.564, 4.98, 23.875], [9.378, 2.822, 19.81], [5.758, 4.355, 18.189], [0.559, 2.533, 23.816], [9.313, 3.83, 23.45], [4.076, 5.523, 18.639], [5.817, 5.3, 22.056], [4.053, 1.424, 20.213], [7.566, 6.419, 22.345], [0.555, 0.541, 16.389], [7.66, 0.863, 16.517], [2.319, 9.078, 23.438], [0.569, 6.413, 22.343], [7.727, 0.144, 18.448], [2.36, 9.662, 18.273], [2.325, 7.824, 21.853], [7.558, 2.537, 23.818], [4.073, 7.786, 23.811], [9.317, 5.303, 22.063], [2.313, 8.198, 19.742], [4.065, 1.166, 22.338], [0.696, 5.481, 18.351], [0.616, 6.7, 20.106], [7.637, 9.145, 19.93], [0.569, 1.47, 20.162], [0.574, 7.784, 23.81], [5.784, 9.927, 18.374], [2.317, 5.297, 22.053], [9.316, 9.082, 23.443], [2.346, 1.674, 18.226], [7.673, 6.634, 20.226], [0.567, 10.224, 23.869], [7.494, 5.602, 18.522], [5.784, 8.296, 19.779], [4.005, 6.798, 20.217], [2.314, 0.049, 22.049], [0.564, 1.165, 22.343], [2.315, 3.829, 23.446], [4.941, 1.948, 18.027], [5.818, 7.828, 21.853], [8.786, 2.536, 16.292], [8.267, 1.897, 14.443], [5.519, 7.469, 14.977], [7.834, 4.181, 12.312], [6.579, 9.156, 15.326], [7.797, 10.417, 14.69], [4.02, 0.2, 18.496], [10.021, 3.468, 14.902], [3.551, 2.125, 16.519], [2.329, 6.885, 18.103], [4.138, 4.023, 20.113], [3.901, 6.783, 14.279], [0.75, 10.011, 14.962], [0.434, 4.054, 19.871], [5.653, 4.378, 16.221], [10.348, 3.754, 17.298], [1.162, 5.5, 16.113], [4.949, 2.959, 15.48], [3.101, 9.443, 12.058], [7.466, 9.828, 12.885], [9.314, 6.485, 18.187], [1.56, 8.502, 15.431], [9.133, 3.066, 13.026], [2.053, 2.981, 15.742], [3.729, 0.429, 16.451]]}, "structure_after_r2SCAN": {"cell_angstrom": [10.5, 10.5, 29.0], "elements": "O O O O O O Si O O O O Si O Si O O O O O O Si Si O O O Si O O Si Si O O Si O O O Si Si O O O Si O Si O Si O O O O O Si Si Si O O Si Si O Si O Si O Si O O O Si O O O Si O O O Hf O O O Hf Hf Hf O O O Hf Hf O O O O O O O O O O O Hf O O Hf O Hf O Hf O O Hf Hf O O Hf O O Hf Hf Hf O O O O O Hf Hf Hf O O O O O O Hf O O O Hf Hf O O Hf Hf O O Ti O Nb O O Nb Ti O Ti O O O Ti O Ti O O O O O O O Ti O O", "tags": "1000110101101101010001000110101111010011010010111001100011011011001000101211222212112122121222211111122121122121211221122221211112122112111222121111111111111111111111111", "positions_angstrom": [[0.554, 6.175, 12.529], [0.661, 9.747, 8.1], [6.392, 0.08, 5.836], [7.056, 6.276, 7.725], [8.838, 1.617, 11.882], [6.64, 4.505, 9.691], [3.548, 4.322, 8.347], [6.334, 5.972, 15.549], [1.014, 5.761, 5.478], [2.449, 8.414, 9.711], [9.24, 9.57, 14.808], [2.032, 4.522, 5.776], [3.914, 7.011, 11.417], [6.47, 9.302, 9.836], [0.21, 8.219, 5.982], [8.612, 2.118, 9.383], [8.786, 9.761, 6.825], [3.724, 5.333, 9.566], [6.623, 9.384, 8.25], [3.448, 2.837, 8.995], [7.683, 5.137, 8.656], [3.625, 8.478, 10.856], [4.848, 4.446, 7.378], [6.923, 8.059, 5.9], [3.56, 4.6, 5.125], [10.283, 6.238, 9.457], [5.193, 4.693, 11.785], [0.083, 6.417, 7.889], [1.747, 9.83, 9.297], [8.781, 2.547, 7.85], [7.186, 8.101, 10.656], [2.62, 4.688, 11.895], [1.526, 10.005, 12.161], [1.335, 0.461, 13.447], [0.452, 0.403, 5.722], [0.183, 3.603, 12.256], [10.4, 6.648, 6.279], [6.131, 1.59, 6.403], [0.753, 5.113, 10.111], [8.781, 7.464, 12.584], [1.228, 3.154, 5.328], [1.027, 4.848, 11.701], [7.602, 1.926, 6.962], [0.953, 1.858, 6.289], [10.391, 7.573, 10.391], [5.069, 4.354, 5.771], [8.76, 5.794, 9.66], [4.927, 9.209, 10.263], [6.448, 2.385, 11.045], [2.431, 1.623, 6.898], [10.278, 2.245, 7.343], [0.625, 3.89, 15.812], [7.786, 1.541, 10.652], [3.51, 1.493, 8.09], [5.62, 2.829, 5.451], [5.017, 1.381, 7.556], [7.372, 8.192, 12.272], [6.534, 3.992, 11.234], [8.871, 6.285, 5.792], [3.874, 5.422, 11.182], [1.101, 10.484, 10.657], [7.275, 6.494, 6.134], [6.182, 7.51, 13.092], [10.282, 7.501, 12.019], [2.263, 4.556, 7.388], [8.531, 4.134, 7.718], [7.244, 0.106, 10.312], [10.399, 9.663, 6.655], [6.222, 5.468, 5.379], [3.064, 0.186, 8.899], [0.505, 8.807, 12.624], [7.186, 9.444, 6.715], [9.224, 9.472, 18.051], [3.909, 10.219, 23.74], [3.917, 5.249, 16.466], [9.228, 8.022, 19.578], [9.145, 2.573, 21.738], [7.405, 7.779, 23.694], [7.411, 10.222, 23.742], [5.656, 3.82, 23.322], [5.553, 2.783, 19.566], [7.408, 1.162, 22.217], [9.126, 1.615, 18.083], [7.283, 1.423, 19.954], [3.906, 2.526, 23.689], [0.481, 0.215, 18.294], [3.911, 6.407, 22.216], [9.158, 0.043, 21.928], [4.224, 7.96, 16.325], [3.905, 4.97, 23.748], [0.394, 9.222, 19.853], [2.151, 2.566, 21.737], [0.411, 4.966, 23.752], [9.153, 7.82, 21.737], [5.66, 0.044, 21.925], [7.5, 3.777, 16.566], [7.58, 3.963, 19.532], [3.878, 9.298, 19.865], [2.176, 2.878, 19.671], [5.725, 6.833, 18.284], [2.25, 4.344, 18.3], [5.66, 9.072, 23.314], [5.654, 2.57, 21.734], [2.594, 6.952, 15.763], [7.406, 4.971, 23.752], [9.227, 2.817, 19.692], [5.609, 4.337, 18.073], [0.401, 2.524, 23.693], [9.155, 3.821, 23.327], [3.919, 5.497, 18.526], [5.66, 5.291, 21.932], [3.9, 1.405, 20.092], [7.408, 6.41, 22.222], [0.395, 0.534, 16.288], [7.503, 0.848, 16.422], [2.162, 9.068, 23.315], [0.412, 6.404, 22.22], [7.571, 0.123, 18.338], [2.199, 9.638, 18.164], [2.167, 7.816, 21.73], [7.4, 2.528, 23.695], [3.915, 7.777, 23.688], [9.159, 5.294, 21.94], [2.154, 8.177, 19.622], [3.908, 1.158, 22.215], [0.542, 5.469, 18.244], [0.466, 6.69, 19.991], [7.482, 9.132, 19.821], [0.417, 1.459, 20.041], [0.416, 7.775, 23.687], [5.628, 9.913, 18.267], [2.16, 5.288, 21.93], [9.159, 9.073, 23.32], [2.197, 1.642, 18.11], [7.509, 6.621, 20.098], [0.409, 10.215, 23.746], [7.338, 5.596, 18.381], [5.629, 8.281, 19.661], [3.848, 6.785, 20.099], [2.156, 0.04, 21.926], [0.407, 1.156, 22.219], [2.157, 3.82, 23.322], [4.776, 1.941, 17.91], [5.661, 7.819, 21.73], [8.644, 2.504, 16.203], [8.161, 1.867, 14.367], [5.394, 7.468, 14.888], [7.806, 4.168, 12.272], [6.388, 9.174, 15.214], [7.655, 10.403, 14.585], [3.857, 0.171, 18.386], [9.892, 3.449, 14.819], [3.416, 2.092, 16.4], [2.183, 6.86, 17.989], [3.992, 4.002, 19.993], [3.772, 6.794, 14.169], [0.588, 9.977, 14.877], [0.273, 4.047, 19.765], [5.506, 4.35, 16.113], [10.213, 3.713, 17.205], [1.014, 5.477, 16.022], [4.811, 2.925, 15.363], [3.04, 9.414, 12.058], [7.408, 9.753, 12.805], [9.162, 6.458, 18.072], [1.415, 8.486, 15.371], [9.091, 3.041, 12.97], [1.918, 2.967, 15.64], [3.578, 0.39, 16.347]]}, "run_times": ["melt and quench of 2 cells with the learned potential PET-MAD, 64 runs (169 atoms): 2,472 to 5,498 s each on 4 vCPUs (AMD EPYC, Intel Xeon).", "r²SCAN relaxation, 127 runs (169 atoms): 113 to 826 s each on 16 vCPUs (AMD EPYC, Intel Xeon).", "HSE06 single point, 4 runs (169 atoms): 507 to 950 s each on 16 vCPUs (AMD EPYC, Intel Xeon)."]}